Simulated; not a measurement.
{"formula": "Lu2Ge2O7", "space_group": "P4_12_12", "property": "vacancy", "of": {"defect": "O vacancy", "site": ["O", "4a", 0.8045, 0.8045, 0], "charge": 0}, "method": {"name": "r²SCAN supercell, relaxed in a fixed cell", "program": "dft", "known_error": "In 25 pure metals the vacancy's energy was 0.3 eV from the measured one on average and up to 1.1 eV off, and O's in twelve oxides 0.8 eV and up to 1.9; no alloy or metallic compound was checked, and of magnetic compounds only two oxides, whose O vacancies were 0.3 and 0.9 eV too high."}, "notes": ["It is in a supercell of 88 atoms that repeats every 9.5 Å.", "In the compound the chemical potential of O is at most its element's, and wherever it is lower, the vacancy costs less by as much.", "Only the neutral defect was calculated, though in a crystal with a gap a charged one may cost less.", "An element's sites are numbered in the order in which the structure lists them.", "The remaining notes are on the crystal's structure and ground state.", "A real form can lie above another if it is made at high pressure or temperature. DFT can also misrank two forms, as r²SCAN puts rutile above anatase, and hcp Co above bcc.", "The gap in r²SCAN is typically 20 to 30% too narrow, by our tests."], "values": {"formation_energy_with_its_atom_put_in_its_element_eV": 3.7, "the_same_with_no_atom_moved_eV": 4.49, "element_as": "O₂ molecules", "change_of_net_moment_muB": 0.0}, "structure": {"cell": {"a": 6.726, "c": 12.235}, "sites": [["Lu", "8b", 0.1271, 0.3559, 0.1143], ["Ge", "8b", 0.101, 0.1496, 0.6322], ["O", "4a", 0.8045, 0.8045, 0], ["O", "8b", 0.0362, 0.0783, 0.871], ["O", "8b", 0.0646, 0.6624, 0.1793], ["O", "8b", 0.1429, 0.3216, 0.2938]], "relaxed_in": "r²SCAN", "starting_structure": "a calculated one from the Materials Project"}, "ground_state": {"method": "r²SCAN", "program": "dft", "energy_above_hull_meV_per_atom": 18, "magnetic_order": "none"}, "notes_on_the_results": {"notes": ["Of the sites that DFT relaxed, the cheapest is O1.", "Relaxing moves the nearest atoms: 2 Ge by 0.27 Å inwards on average. The only distance that shortens by 0.4 Å or more, to under 3.6 Å, is Ge–Ge, from 3.27 to 2.69 Å.", "The crystal's gap in r²SCAN is 4.41 eV, and the vacancy leaves 2.0 electrons in it, about 0.5 eV above the valence band.", "A learned potential (PET-OMat) gave DFT its first guesses, and found no other low minimum by pushing the atoms around this vacancy. Also relaxed: O2, 0.29 eV higher (its largest move is Ge's 0.35 Å and its highest filled level lies about 1.4 eV above the valence band); O4, 0.60 eV higher (its largest move is Ge's 0.31 Å and its highest filled level lies about 1.3 eV above the valence band). A further site was relaxed only with that potential, which puts O3 higher, though it can misrank them.", "The remaining notes are on the crystal's structure and ground state.", "The crystal lies 18 meV per atom above another structure of this formula, one built by analogy with a form of Ho₂Ge₂O₇, in space group Fd-3m."]}, "run_times": {"this_property": ["The learned potential PET-OMat, relaxations of a supercell with a vacancy (87 atoms, 4 defect positions): 58 s on 16 vCPUs (Intel Xeon).", "r²SCAN relaxation in a fixed cell, 6 runs (4 k-points): from 33 s (87 atoms, 6 steps) to 47 s (87 atoms, 8 steps) on 16 vCPUs (AMD EPYC), summing to 4.0 min.", "r²SCAN single point, 14 runs: from 19 s (87 atoms, 4 k-points) to 72 s (87 atoms, 3×3×3 k-mesh) on 16 vCPUs (AMD EPYC), summing to 8.9 min.", "r²SCAN single point, 2 runs: 21 s (44 atoms, 8 k-points) and 58 s (87 atoms, 4 k-points) on 4 vCPUs (AMD EPYC).", "Together these used 3.8 vCPU-hours.", "Its runs, timed or not, include those on the perfect crystal, but not any shared ones behind its element's energy."]}}